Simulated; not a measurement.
{"formula": "Cd4As2I3", "space_group": "Pa-3", "property": "relaxed structure and ground state", "method": {"name": "optB86b-vdW", "program": "VASP 6.6.1", "in_general": "The crystal is relaxed with density functional theory in VASP, a plane-wave PAW code, using optB86b-vdW, a nonlocal van der Waals functional, with spin. DFT starts from a learned potential's guess (PET-MAD or PET-OMat) where that lies near the starting structure, and from the starting structure too where the guess goes far. A few collinear magnetic orders are tried wherever a moment survives, and the relaxation keeps the starting symmetry unless such an order lowers it. All this is at 0 K, for perfectly ordered crystals, without zero-point energy, spin–orbit coupling or a Hubbard U. VASP gives the energies, forces and stresses, and our own optimiser moves the atoms and the cell, with the stress corrected for the finite cutoff.", "caveats": ["Spin–orbit coupling, which is left out, may narrow this gap. In our tests on 207 iodides, pooled over methods from PBE and r²SCAN to hybrids and G₀W₀, it took 0.2 eV off the gap in the median, and up to 0.5."]}, "structure": {"cell": {"a": 13.068}, "sites": [["Cd", "8c", 0.2175, 0.2175, 0.2175], ["Cd", "24d", -0.0002, 0.2444, 0.532], ["As", "8c", 0.1031, 0.1031, 0.1031], ["As", "8c", 0.4462, 0.4462, 0.4462], ["I", "24d", 0.0611, 0.7428, 0.6893]], "relaxed_in": "optB86b-vdW", "starting_structure": "a measured one from the Crystallography Open Database", "before_relaxation": {"space_group": "Pa-3", "cell": {"a": 12.993}, "sites": [["Cd", "8c", 0.2176, 0.2176, 0.2176], ["Cd", "24d", 0.0048, 0.2417, 0.5341], ["As", "8c", 0.1033, 0.1033, 0.1033], ["As", "8c", 0.4467, 0.4467, 0.4467], ["I", "24d", 0.0631, 0.7433, 0.6862]]}}, "values": {"volume_Å3_per_atom": 31.0, "density_g_per_cm3": 5.83, "formation_energy_eV_per_atom": -0.337, "band_gap_eV": 1.29, "least_direct_gap_eV": 1.32, "magnetic_order": "none"}, "measured": ["Measured at an unlisted temperature: a = 12.993 Å (Gallay et al., Acta Crystallographica B, 1975; COD 1001624). The relaxed volume is 1.7% larger. In the measured cell, the relaxed fractional coordinates put every atom within 0.08 Å of its measured place."], "notes_on_the_results": {"notes": ["Relaxed Cd₄As₂I₃: space group Pa-3, 72 atoms in the primitive cell, 31.00 Å³ per atom, 5.83 g/cm³", "Neighbours: Cd1 has 1 As at 2.59 Å and 3 I at 2.96 Å [CdAsI₃, with angles of 88 and 126°]. Cd2 has 2 As at 2.58 and 2.60 Å (147° apart) and 4 I at 3.00 to 3.73 Å. As1 has 4 Cd (3 at 2.58 and 1 at 2.59 Å). As2 has 1 As at 2.43 Å and 3 Cd at 2.60 Å. I has 5 Cd at 2.96 to 3.73 Å. The shortest Cd–Cd distance is 3.77 Å.", "Formation energy: −0.337 eV per atom, from hcp Cd (space group P6_3/mmc), grey As (space group R-3m) and solid I₂ (space group Cmce).", "Magnetism: no moments survive from a start with parallel spins.", "Band gap (optB86b-vdW): 1.29 eV, indirect, from a point near k = (0.33, 0, 0) to Γ. At their nearest, the two edges' k-points lie 0.16 Å⁻¹ apart. The least direct gap is 1.32 eV, at Γ. Spin–orbit coupling, which is left out, may narrow this gap. In our tests on 207 iodides, pooled over methods from PBE and r²SCAN to hybrids and G₀W₀, it took 0.2 eV off the gap in the median, and up to 0.5. Here k is in the reciprocal axes of the conventional cell."]}, "run_times": {"this_calculation": ["The learned potential PET-MAD, first guess at the structure, which DFT may not use (72 atoms): 12 s on 4 vCPUs (Intel Xeon).", "VASP, optB86b-vdW single point, 2 runs (72 atoms): 15 min (3×3×3 k-mesh) and 18 min (4 k-points, spin-polarised, light settings) on 32 vCPUs (AMD EPYC).", "The learned potential PET-OMat, finite-difference Hessian to precondition DFT's relaxation (72 atoms): 11 s on 4 vCPUs (Intel Xeon).", "VASP, optB86b-vdW relaxation (72 atoms, 4 k-points, 3 steps): 22 min on 32 vCPUs (AMD EPYC).", "VASP, optB86b-vdW single point with band energies (72 atoms, 4 k-points, bands at 32 k-points): 71 min on 32 vCPUs (AMD EPYC).", "Together these used 68 vCPU-hours."]}}